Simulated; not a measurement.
{"formula": "K3Bi2PuS6", "space_group": "C2/m", "property": "magnetic ground state among collinear orders", "method": {"name": "r²SCAN+rVV10", "program": "dft", "known_error": "On compounds of Ce, Yb and the actinides in our tests, it told rightly whether a magnet has a net moment or is an antiferromagnet in 29 of 41, and gave moments to 30 of 43 that have no magnetic order."}, "notes": ["The moments are spins alone, and a site's is that within a sphere whose radius is about 0.4 of its atom's shortest bond.", "The values with spin–orbit coupling rest on a further run, with no atom moved and the spins started along c. All the others leave it out. A small change in an actinide's spin doesn't show that the coupling matters little.", "A partly filled 5f shell has several states in r²SCAN, and a calculation can end in one that is up to 0.1 eV per atom above the lowest, with another gap and another ranking of the magnetic orders.", "The moments on plutonium are the spins alone, without the orbital moment, which opposes the spin and is usually as large or larger. The real moments on plutonium, and their order, may be quite different, or they may vanish. With five 5f electrons plutonium's real moment is about 1 μB at most, and with six it is zero, so a larger spin here doesn't mean a larger real moment.", "r²SCAN puts the filled 5f levels of plutonium too high and the empty ones too low, so the real gap may be much wider than r²SCAN's.", "The ground state's two gaps alone don't show whether spin–orbit coupling has inverted the bands.", "With spin–orbit coupling a gap in r²SCAN+rVV10 is usually too narrow, unless the bands are inverted, so it needn't be nearer the real one than the gap without."], "structure": {"cell": {"a": 7.156, "b": 12.364, "c": 7.662, "beta": 108.19}, "sites": [["K", "2a", 0, 0, 0], ["K", "4g", 0, 0.3312, 0], ["Bi", "4h", 0, 0.1665, 0.5], ["Pu", "2d", 0, 0.5, 0.5], ["S", "4i", 0.2389, 0, 0.713], ["S", "8j", 0.2359, 0.3348, 0.7104]], "relaxed_in": "r²SCAN+rVV10", "starting_structure": "a calculated one from the Alexandria database"}, "values": {"magnetic_order": "antiferromagnetic", "kind_of_order_is_decided_in_this_method": false, "net_moment_μB_per_formula_unit": 0.0, "site_moments_μB": {"Pu": [4.74, -4.74]}, "with_spin_orbit": {"sizes_of_spin_moments_μB": {"Pu": 4.57}}, "without_it_on_the_same_k_points": {"sizes_of_spin_moments_μB": {"Pu": 4.74}}, "list_of_orders_from_another_structure_or_filling": null}, "ground_state": {"method": "r²SCAN+rVV10", "program": "dft", "energy_above_hull_meV_per_atom": 0}, "notes_on_the_results": {"notes": ["The magnetic order is undecided, since the orders that were compared may have ended in different structures or states. The values are for the one that ends lowest. Spins are opposed in 2/3 of the Pu–Pu pairs at 7.15 Å and in all at 7.66 Å. With its spins parallel, the net moment is 5.00 μB per formula unit, which counts the spin outside the spheres too.", "This is the lowest state found from six collinear starts. The comparison of the orders puts this state 1.2 meV per Pu below parallel spins.", "Parallel spins gain 18.3 meV per Pu in a state that another run of the search reached, and that their final run lacks. The comparison of the orders is with that run, which has 23% of this state's k-points. Such a coarse mesh can put its energy several meV per magnetic atom off. So the difference isn't counted as a coupling of the spins, and parallel ones may lie lower still. Much of that gain may come from another filling of the f orbitals."]}}